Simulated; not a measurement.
{"formula": "Sr6TiO8", "space_group": "Fm-3m", "property": "point defect", "of": {"defect": "Ti on Sr's site"}, "method": {"name": "DD-RSH-CAM supercell at one k-point, with the atoms held where r²SCAN left them after a search in PBEsol, and corrected for its size", "program": "Our DFT code for the hybrid's energies, with VASP 6.6.1 for the search and the defect's orbitals, our DFT code for the band gap and the permittivities, and pydefect 0.10.1 for the correction", "known_error": "This sort of defect wasn't checked systematically, but donors' levels deeper than 0.1 eV were 0.4 eV from measured ones on average, and anion vacancies' 0.2 eV. Those checks against measurement, and any on this hybrid's levels in the notes, took its energies from VASP, and weren't repeated with our DFT code's, which are used here."}, "notes": ["Each charge's spin was chosen at a k-point that splits degenerate levels, and in PBEsol unless another came close there, so a higher one may be the true one. Only the nearest neighbours are listed, so longer bonds may be left out.", "The remaining notes are on the crystal's structure and ground state.", "In a wide-gap oxide of Ti, V, Nb, Ta, Mo or W, the gap in r²SCAN is typically 0 to 15% below the measured edge of absorption, by our tests."], "caution": "Some of these results are doubtful; see the notes after them.", "structure": {"cell": {"a": 10.024}, "sites": [["Sr", "24d", 0, 0.25, 0.25], ["Ti", "4a", 0, 0, 0], ["O", "8c", 0.25, 0.25, 0.25], ["O", "24e", 0.203, 0, 0]], "relaxed_in": "r²SCAN", "starting_structure": "a guess, made by putting other elements into a structure that a learned potential had relaxed, and scaling its cell"}, "values": {"host_band_gap_eV": 6.24, "stable_charges": [2, 1, 0], "further_charges_may_be_stable": true, "transition_levels": [{"charges": "+2/+1", "above_valence_band_eV": 4.52, "below_conduction_band_eV": 1.72}, {"charges": "+1/0", "above_valence_band_eV": 4.7, "below_conduction_band_eV": 1.54}]}, "ground_state": {"method": "r²SCAN", "program": "our DFT code", "energy_above_hull_meV_per_atom": 74, "magnetic_order": "none"}, "notes_on_the_results": {"notes": ["Charges from +2 to 0 were calculated, in a supercell of 60 atoms whose images lie 10.0 Å apart. There, at one mean-value k-point, away from Γ, VASP relaxed 14 defect structures with PBEsol, and then, with r²SCAN, the best at each charge that the defect held. A relaxation stops, often at its first step in the second functional, once it is predicted to gain under 4 meV more in the first or 8 meV in the second, and that gain is counted. One that runs out of steps may have up to 50 meV left. The size correction (after Kumagai and Oba) uses a static permittivity of 21.", "VASP then ran DD-RSH-CAM on three of the defect's structures and on the perfect cell, with the atoms held. Those are the states that were stable in r²SCAN or might become so, with any other spin that lay lowest in PBEsol but that neither of the two could hold, and the hybrid hasn't tested any other charge. The valence-band top is the perfect cell's highest level, moved by r²SCAN's step from its k-point to the true top, and the gap of 6.2 eV is DD-RSH-CAM's by our DFT code. DD-RSH-CAM's share of exact exchange falls from 100% at short range to 28% at long range, which is the inverse of the crystal's electronic permittivity, and is half way between at 0.4 Å. Where a band edge is made of d levels whose shell isn't full, DD-RSH-CAM's gap can be far too wide: by 1 to 3 eV in the monoxides from MnO to NiO (Liu et al., 2020, J. Phys.: Condens. Matter 32, 015502). In our tests it is 0.7 eV too wide in TiO₂, whose shell is empty, and in LiCoO₂, whose cobalt has no moment, it is 6.5 eV where HSE06 gives 4.2. Our DFT code then ran each of VASP's DD-RSH-CAM supercells again, with its own PAW files, starting from VASP's spins, and sought no other spin. The hybrid's energies and forces, the potentials for its size corrections and the perfect cell's levels are all our DFT code's. VASP's runs give only the shapes and heights of the defect's orbitals, which decide whether a state counts, and the atoms' shares of the spin.", "As the Fermi level rises through the gap, the defect's charge goes from +2 to +1, then 0. (+2/+1) lies 4.52 eV above the valence-band top and 1.72 eV below the conduction-band bottom. (+1/0) lies 4.70 eV above the valence-band top and 1.54 eV below the conduction-band bottom. No negative state was found to be stable in the gap.", "Counting from the valence-band top, the study from r²SCAN's energies, in HSE06's gap of 4.7 eV, has (+2/+1) at 3.77 eV; (+1/0) at 4.20 eV. That puts (+2/+1) 0.98 eV and (+1/0) 0.55 eV below HSE06's conduction-band bottom. That study's figures are by VASP.", "At a charge of +2, it has 4 O at 1.81 to 1.96 Å, where Sr had 6 O at 2.51 to 2.55 Å (of which 2 O are now 3.15 Å away), and lies 0.6 Å off the site, and 4 O atoms have moved 0.6 to 0.7 Å off their sites. At a charge of +1, with one unpaired electron and 98% of the atoms' spin on one Ti, it has 4 O at 1.91 to 2.13 Å, where Sr had 6 O at 2.51 to 2.55 Å (of which 2 O are now 3.10 Å away), and lies 0.5 Å off the site. At a charge of 0, with two unpaired electrons and 93% of the atoms' spin on two Ti, it has 4 O at 1.90 to 2.11 Å, where Sr had 6 O at 2.51 to 2.55 Å (of which 2 O are now 2.74 to 3.15 Å away), and lies 0.4 Å off the site, and one O atom has moved 0.9 Å towards the defect's site.", "At a charge of +2, DD-RSH-CAM leaves a force of 1.2 eV/Å, net of any in the perfect cell, on an atom, so that state might gain up to some tenths of an eV by relaxing.", "Where Ti has a partly filled d or f shell, its levels are less sure, since its structures and spins come from semilocal functionals, and a hybrid too can misplace such a shell. No run was made at a negative charge, since the search stops where PBEsol shows no level of the defect's own for more electrons, so such a state isn't ruled out.", "The charge +1 is stable by only 0.09 eV, which is within this method's error, so it may not be stable at all."]}, "run_times": {"this_property": ["Our DFT code, r²SCAN DFPT permittivity and Born charges with their ground state (15 atoms, 4×4×4 k-mesh, further k-points of its own for the field's response): 9 s on 16 vCPUs (AMD EPYC).", "Our DFT code, RPA@r²SCAN dielectric matrix at one q-point with its ground state (15 atoms, 4 k-points, 1,051 empty bands, 150 eV screening cutoff): 16 s on 16 vCPUs (AMD EPYC).", "Our DFT code, DD-RSH-CAM single point (15 atoms, 3×3×3 k-mesh): 15 s on 16 vCPUs (AMD EPYC).", "Our DFT code, DD-RSH-CAM's screened stand-in single point with band energies (15 atoms, 3×3×3 k-mesh, bands at 1 k-point): 21 s on 16 vCPUs (AMD EPYC).", "Our DFT code, r²SCAN single point (15 atoms, 4×4×4 k-mesh): 6 s on 4 vCPUs (AMD EPYC).", "Our DFT code, HSE06 single point with band energies (15 atoms, 3×3×3 k-mesh, bands at 1 k-point): 20 s on 16 vCPUs (AMD EPYC).", "Our DFT code, r²SCAN single point with band energies (15 atoms, 4×4×4 k-mesh, bands at 4 k-points): 7 s on 4 vCPUs (AMD EPYC).", "Our DFT code, r²SCAN DFPT Γ-point phonons, permittivity and Born charges with their ground state (15 atoms, 4×4×4 k-mesh, further k-points of its own for the field's response): 46 s on 16 vCPUs (AMD EPYC).", "pydefect, finite-size charge corrections, 13 runs: 2 to 3 s each on 4 vCPUs, summing to 32 s.", "Our DFT code, DD-RSH-CAM single point of a supercell, 4 runs (60 atoms, 1 k-point): from 2.9 min to 16 min (spin-polarised) on 4 vCPUs (Intel Xeon), summing to 34 min.", "Its runs, timed or not, include those on the perfect crystal, and the semilocal search for the defect's structures."]}}